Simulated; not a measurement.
{"formula": "AgGeIO6", "space_group": "P-31c", "property": "orbital make-up of the electronic states", "method": {"name": "r²SCAN, with Löwdin's projections of the states", "program": "our DFT code", "known_error": "In our tests on 61 crystals, our DFT code and VASP agreed within 0.05 eV on a centre and 1 point on a share nine times in ten, but another choice of orbitals often changes a share by 10 to 60% of itself, and typically moves a centre by 0.1 eV, or by 0.3 for an early metal's d and 0.7 for a metal's p."}, "notes": ["Our DFT code projects the states on free atoms' orbitals, made orthogonal by Löwdin's method, and our own script averages over energy, so counts and shares are approximate.", "A shell's centre is the mean energy of the middle 80% of its filled states, over all its element's atoms, and its marks are the means around their 10% and 90% points. Its count includes its share of the bonds, so a formally empty shell has one too.", "What a shell has below the lowest energy that is counted, as in the 2s bands of N, O and F, is left out, so its count can be short.", "Energies are from the valence-band top, and states are counted down to −12 eV, or −17 for Ge 4s. A shell may have gaps between its marks, so its centre is a mean and needn't be a level. Weight in a distant band can pull a mark far out, and the centre too.", "The shares of the highest filled and the lowest empty state are means over any states that are degenerate with them. Those within 0.3 eV can differ, since a flatter band nearby can outweigh that state.", "These states are calculated without spin–orbit coupling, which would split I 5p.", "The remaining notes are on the crystal's structure and ground state.", "r²SCAN puts Cu's and Ag's filled d levels too high, so such a compound's gap is typically 0.8 to 1.5 eV too narrow, and can close."], "caution": "Some of these results are doubtful; see the notes after them.", "values": {"filled_shells": {"Ag 4d": {"electrons_per_atom": 9.9, "centre_eV": -1.06, "lower_mark_eV": -2.7, "upper_mark_eV": -0.3}, "Ge 4s": {"electrons_per_atom": 0.6, "centre_eV": -9.33, "lower_mark_eV": -13.2, "upper_mark_eV": -7.7}, "Ge 4p": {"electrons_per_atom": 0.9, "centre_eV": -6.12, "lower_mark_eV": -8.3, "upper_mark_eV": -4.1}, "I 5p": {"electrons_per_atom": 1.5, "centre_eV": -7.72, "lower_mark_eV": -8.5, "upper_mark_eV": -5.8}, "O 2p": {"electrons_per_atom": 4.8, "centre_eV": -4.08, "lower_mark_eV": -7.7, "upper_mark_eV": -2.2}}, "shares_within_0.3_eV_of_the_valence_band_top_percent": {"Ag 4d": 72, "O 2p": 25, "the rest": 3}, "shares_within_0.3_eV_of_the_conduction_band_bottom_percent": {"O 2p": 37, "Ge 4s": 7, "the rest": 55}, "shares_of_the_highest_filled_state_percent": {"Ag 4d": 70, "O 2p": 29, "the rest": 2}, "shares_of_the_lowest_empty_state_percent": {"O 2p": 33, "Ge 4s": 7, "the rest": 59}}, "structure": {"cell": {"a": 5.034, "c": 10.563}, "sites": [["Ag", "2b", 0, 0, 0], ["Ge", "2c", "1/3", "2/3", 0.25], ["I", "2d", "2/3", "1/3", 0.25], ["O", "12i", 0.0011, 0.3779, 0.6495]], "relaxed_in": "r²SCAN", "starting_structure": "a calculated one from the Alexandria database"}, "ground_state": {"method": "r²SCAN", "program": "our DFT code", "energy_above_hull_meV_per_atom": 50, "magnetic_order": "none"}, "notes_on_the_results": {"notes": ["The rest of the states lies in shells that aren't named, such as most elements' outer s, or in no orbital, as between the atoms. At the conduction-band bottom it is so large that the named shells are a poor description. Most metals' empty p shells aren't projected on, so their neighbours' counts and shares take in part of that weight."]}, "run_times": {"this_property": ["Our DFT code, r²SCAN single point with density of states (18 atoms, 147 k-points, 1,014-point k-mesh for the density of states): 21 s on 16 vCPUs (Intel Xeon)."]}}